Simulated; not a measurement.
{"formula": "C7H11N3O2S", "space_group": "P-1", "property": "band gap", "method": {"name": "HSE06, without phonons or spin–orbit coupling, but for the values that name the coupling", "program": "dft", "known_error": ""}, "notes": ["Coordinates of k are in the reciprocal axes of the conventional cell."], "values": {"band_gap_eV": 3.24, "gap_type": "indirect", "valence_top_at": "Γ", "conduction_bottom_at": "zone-boundary point k = (0.5, 0, −0.5)", "least_direct_gap_eV": 3.28, "least_direct_gap_at": "zone-boundary point k = (0.5, 0, −0.5)", "band_gap_with_spin_orbit_eV": 3.24}, "structure": {"cell": {"a": 6.404, "b": 7.398, "c": 9.786, "alpha": 96.45, "beta": 96.11, "gamma": 102.65}, "sites": [["C", "2i", 0.0539, 0.4879, 0.34], ["C", "2i", 0.1327, 0.2579, 0.7347], ["C", "2i", 0.2088, 0.3095, 0.8906], ["C", "2i", 0.2555, 0.7691, 0.3499], ["C", "2i", 0.2658, 0.4895, 0.3864], ["C", "2i", 0.3251, 0.9734, 0.3499], ["C", "2i", 0.3875, 0.2117, 0.9304], ["H", "2i", 0.0866, 0.9189, 0.0546], ["H", "2i", 0.0821, 0.1064, 0.7088], ["H", "2i", 0.269, 0.4609, 0.9151], ["H", "2i", 0.2685, 0.3066, 0.6788], ["H", "2i", 0.2755, 0.0485, 0.439], ["H", "2i", 0.2568, 1.0198, 0.257], ["H", "2i", 0.3314, 0.3746, 0.4155], ["H", "2i", 0.3335, 0.0603, 0.899], ["H", "2i", 0.4402, 0.2391, 0.042], ["H", "2i", 0.5003, 0.0137, 0.3581], ["H", "2i", 0.5266, 0.262, 0.8777], ["O", "2i", 0.0966, 0.8106, 0.6384], ["O", "2i", 0.3035, 0.6444, 0.7283], ["N", "2i", 0.0491, 0.6679, 0.3159], ["N", "2i", 0.1258, 0.6629, 0.677], ["N", "2i", 0.3887, 0.6636, 0.392], ["S", "2i", 0.0125, 0.7361, 1.005]], "relaxed_in": "r²SCAN+rVV10", "starting_structure": "a measured one from the Crystallography Open Database"}, "ground_state": {"method": "r²SCAN+rVV10", "program": "dft", "energy_above_hull_meV_per_atom": 323, "band_gap_eV": 2.34, "magnetic_order": "none"}, "notes_on_the_results": {"notes": ["Spin–orbit coupling doesn't change the gap in r²SCAN on this structure, and so is taken not to change HSE06's."]}, "run_times": {"this_property": ["HSE06 single point with band energies (48 atoms, 24 k-points, bands at 5 k-points): 45 s on 32 vCPUs (Intel Xeon).", "r²SCAN single point, 2 runs (48 atoms): 10 s (24 k-points) and 16 s (100 k-points) on 16 vCPUs (Intel Xeon).", "r²SCAN single point with band energies, 2 runs (48 atoms, 24 k-points): 17 s (bands at 53 k-points) and 30 s (bands at 90 k-points) on 16 vCPUs (Intel Xeon).", "r²SCAN+SOC single point with band energies (48 atoms, 24 k-points, with a search for the band edges over many further k-points): 19 s on 16 vCPUs (Intel Xeon).", "Together these used 49 vCPU-minutes.", "Of these, the runs added for a study of the band edges with spin–orbit coupling (methods run: r²SCAN, r²SCAN+SOC) used 25 vCPU-minutes.", "A calculation may also rest on runs that weren't added for it."]}}